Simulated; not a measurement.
{"material": "La", "space_group": "P6_3/mmc (194)", "method": "Plane-wave PAW DFT in our DFT code, on a perfect, fully ordered crystal, which may really be disordered, or stable only at another pressure or temperature. The main method, r²SCAN, relaxed it at 0 K within its space group, and searched its primitive cell for a lower electronic or magnetic state. Its Fermi surface is in r²SCAN, PBEsol, LAK (the meta-GGA of Lebeda, Aschebrock and Kümmel), HSE06 and r²SCAN with spin–orbit coupling, all from that structure and any moments, with no further search. Spin–orbit coupling is left out unless it's named. The interpolated bands were cut into sheets at a row of energies, for a thermal mean at 295 K, and Chambers's formula was summed over the electrons' semiclassical orbits on them, without magnetic breakdown. Except in any section on phonons, the scattering isn't calculated. Every state is assumed to have either the same mean free path λ or the same relaxation time, whose size then cancels from the weak-field Hall coefficient. In r²SCAN, PBEsol, LAK, HSE06 and r²SCAN with spin–orbit coupling the sheets are the program's coarser ones, since the run with the usual ones failed. The Hall tensors for assumed scattering in r²SCAN, PBEsol, LAK, HSE06 and r²SCAN with spin–orbit coupling, at 295 K, and any bands' parts of them, come instead from further runs, in which our own code summed the weak-field limit of Chambers's formula over the sheets' triangles, with no orbits. Those sheets were cut at the usual accuracy, though in LAK and HSE06 without the program's optional refinement.", "definitions": "The Hall tensor R is that of E = (R B) × J, and is negative for electrons. Its mean is a third of its trace. The Hall density is 1/|eR|, from that mean, and counts the carriers only for a single round pocket. ρλ is the resistivity times an equal path, and its mean is that of the mean conductivity. The Hall mobility is the size of the mean R over the mean resistivity, so in an anisotropic metal it mixes directions. It's left out where the anisotropy is extreme, or puts it above the mobility for every choice of axes. The ballistic conductance is per area of the named plane. x lies along a, y in the plane of a and b, and z at right angles to both.", "tests": "Our tests, as shares of a Hall tensor's largest component (or of 0.5e-10 m³/C, if that is more), for assumed scattering: in the main method, finer meshes and sheets moved about 4,000 metals' tensors at 0 K by a median 0.3%, about one in 100 by over 10%, and the worst by 56%. Our own sum over the triangles stands in for the orbits where the usual sheets failed, where ρλ differs over tenfold between directions, or where the tensors at 0 and 295 K lie very far apart. In PBEsol, VASP with BoltzTraP2 repeated 131 cells of up to 8 atoms within a median 2.5% for equal paths and 5% for equal times, though a tenth were over about 20% off, and the worst 73%. The finer settings moved the mean transverse magnetoresistance at 100 T nm by a median 0.3% of itself and up to 20%, where it's over 0.001%. HSE06's k-mesh is twice as coarse as the others', and neither it nor the phonons' meshes were tested.", "lab_check": "Our Hall coefficients missed their lab check, which was fixed beforehand for equal paths. In 16 nonmagnetic elements at room temperature, the main method's differed from the measured ones by a median 59%, and had the wrong sign in 5 of the 14 that aren't near zero. For equal times they differed by 41%, with one of those signs wrong and another value near zero, and with the phonons' own scattering by 24% (in 15), with none wrong. Most of the measurements were taken at second hand, and one doubtful one was left out.", "series": ["Elemental metals: Hall coefficients"], "doubts": ["Some of these results are doubtful; see the notes after them."], "with_the_phonons'_scattering": {"method": "The linearised Boltzmann equation was solved at 295 K, at each functional's own 0 K lattice and without spin–orbit coupling, with harmonic phonons and their couplings from density-functional perturbation theory. It leaves out thermal expansion, anharmonicity, defects and all other scattering. The mean free path is ρλ over the resistivity, averaged over three axes.", "doubts": ["Some of these results are doubtful; see the notes after them."], "by_method": {"RPBE": {"Hall_coefficient_1e-10_m3_C": {"field along a": -1.06, "field along c": -2.96, "mean": -1.7}, "resistivity_uohm_cm": {"along a": 137.0, "along c": 88.3, "mean": 115.0}, "mean_free_path_nm": 1.1, "Hall_mobility_cm2_V_s": 1.5, "cell_lengths_A": [3.834, 3.834, 12.316]}}, "no_result": {"r²SCAN": "Its harmonic phonons have imaginary modes, of up to 4i meV, beside which the scattering has no converged value.", "PBEsol": "Its harmonic phonons have imaginary modes, of up to 1.4i meV, beside which the scattering has no converged value."}, "the_resistivity's_lab_check": "This method passed its lab check on elemental metals. At room temperature the main method differed from the measured phonon-limited resistivities of 7 nonmagnetic cubic metals by 8% on average (6 too low), and gave no value for one hexagonal one. In the one magnet, whose scattering by spins it leaves out, it was 55% too low. It differed from less certain values for Ru by 13% on average (all too low).", "notes_on_the_results": {"doubts": ["In RPBE its mean free path is only a few atomic spacings, where the Boltzmann equation is unreliable."]}}, "Hall_coefficient_at_295_K_for_assumed_scattering_1e-10_m3_C": {"r²SCAN": {"equal_mean_free_paths": {"field along a": -2.66, "field along c": -3.79, "mean": -3.04}, "equal_relaxation_times": {"field along a": -0.623, "field along c": -2.88, "mean": -1.38}}, "PBEsol": {"equal_mean_free_paths": {"field along a": -3.57, "field along c": -3.66, "mean": -3.6}, "equal_relaxation_times": {"field along a": -1.56, "field along c": -3.08, "mean": -2.07}}, "LAK": {"equal_mean_free_paths": {"field along a": -1.97, "field along c": -3.75, "mean": -2.57}, "equal_relaxation_times": {"field along a": 0.065, "field along c": -2.66, "mean": -0.843}}, "HSE06": {"equal_mean_free_paths": {"field along a": -1.33, "field along c": -2.05, "mean": -1.57}, "equal_relaxation_times": {"field along a": 0.182, "field along c": -1.71, "mean": -0.448}}, "r²SCAN with spin–orbit coupling": {"equal_mean_free_paths": {"field along a": -2.48, "field along c": -3.42, "mean": -2.79}, "equal_relaxation_times": {"field along a": -0.356, "field along c": -2.08, "mean": -0.932}}}, "its_mean_for_equal_paths": {"sign": "All 5 methods with a value have it negative, though they share that assumption.", "range_across_methods_1e-10_m3_C": 2.03, "as_percent_of_their_mean_size": 75.0}, "from_that_mean": {"r²SCAN": {"sign": "as of electrons", "Hall_density_1e22_per_cm3": 2.06, "Hall_density_per_atom": 0.768, "Hall_mobility_for_each_nm_of_path_cm2_V_s": 2.42}, "PBEsol": {"sign": "as of electrons", "Hall_density_1e22_per_cm3": 1.73, "Hall_density_per_atom": 0.648, "Hall_mobility_for_each_nm_of_path_cm2_V_s": 2.93}, "LAK": {"sign": "as of electrons", "Hall_density_1e22_per_cm3": 2.43, "Hall_density_per_atom": 0.908, "Hall_mobility_for_each_nm_of_path_cm2_V_s": 1.99}, "HSE06": {"sign": "as of electrons", "Hall_density_1e22_per_cm3": 3.97, "Hall_density_per_atom": 1.49, "Hall_mobility_for_each_nm_of_path_cm2_V_s": 1.23}, "r²SCAN with spin–orbit coupling": {"sign": "as of electrons", "Hall_density_1e22_per_cm3": 2.23, "Hall_density_per_atom": 0.835, "Hall_mobility_for_each_nm_of_path_cm2_V_s": 2.16}}, "by_band_in_r²SCAN_for_equal_paths": {"about": "The bands near the Fermi level, upwards in energy, but for those with next to no part. Two that a screw axis sticks together on a face of the zone count as one.", "bands": [{"percent_of_the_conductivity": 22.8, "part_of_the_mean_Hall_coefficient_1e-10_m3_C": 1.4}, {"percent_of_the_conductivity": 77.2, "part_of_the_mean_Hall_coefficient_1e-10_m3_C": -4.44}]}, "magnetoresistance": {"about": "The rise of the resistivity in a field, in % and to no finer than 0.001, for equal paths. It depends only on the field times the path. A mean is over fields and currents along x, y and z. These values have no lab check.", "transverse_mean": {"r²SCAN": {"100 T nm": 4.2, "1000 T nm": 65.0}, "PBEsol": {"100 T nm": 4.5, "1000 T nm": 72.0}, "LAK": {"100 T nm": 3.9, "1000 T nm": 59.0}, "HSE06": {"100 T nm": 3.5, "1000 T nm": 53.0}, "r²SCAN with spin–orbit coupling": {"100 T nm": 4.1, "1000 T nm": 67.0}}, "longitudinal_mean": {"r²SCAN": {"100 T nm": 2.3, "1000 T nm": 32.0}, "PBEsol": {"100 T nm": 2.5, "1000 T nm": 34.0}, "LAK": {"100 T nm": 2.2, "1000 T nm": 30.0}, "HSE06": {"100 T nm": 1.9, "1000 T nm": 26.0}, "r²SCAN with spin–orbit coupling": {"100 T nm": 2.2, "1000 T nm": 29.0}}, "in_r²SCAN_at_100_T_nm": {"field along x": {"current along x": 2.7, "current along y": 4.5, "current along z": 3.5}, "field along y": {"current along x": 4.5, "current along y": 2.6, "current along z": 3.6}, "field along z": {"current along x": 4.5, "current along y": 4.5, "current along z": 1.7}}}, "Fermi_surface": {"r²SCAN": {"rho_lambda_1e-16_ohm_m2": {"along a": 13.2, "along c": 11.3, "mean": 12.5}, "mean_speed_1e5_m_s": 3.94, "ballistic_conductance_1e15_S_m2": {"(0001)": 0.628, "(10-10)": 0.567, "(11-20)": 0.569, "(10-11)": 0.579}}, "PBEsol": {"rho_lambda_1e-16_ohm_m2": {"along a": 12.8, "along c": 11.3, "mean": 12.3}, "mean_speed_1e5_m_s": 3.56, "ballistic_conductance_1e15_S_m2": {"(0001)": 0.628, "(10-10)": 0.584, "(11-20)": 0.586, "(10-11)": 0.595}}, "LAK": {"rho_lambda_1e-16_ohm_m2": {"along a": 13.8, "along c": 11.4, "mean": 12.9}, "mean_speed_1e5_m_s": 4.09, "ballistic_conductance_1e15_S_m2": {"(0001)": 0.622, "(10-10)": 0.543, "(11-20)": 0.546, "(10-11)": 0.558}}, "HSE06": {"rho_lambda_1e-16_ohm_m2": {"along a": 13.5, "along c": 11.5, "mean": 12.8}, "mean_speed_1e5_m_s": 4.72, "ballistic_conductance_1e15_S_m2": {"(0001)": 0.619, "(10-10)": 0.554, "(11-20)": 0.554, "(10-11)": 0.568}}, "r²SCAN with spin–orbit coupling": {"rho_lambda_1e-16_ohm_m2": {"along a": 13.6, "along c": 11.8, "mean": 12.9}, "mean_speed_1e5_m_s": 3.85, "ballistic_conductance_1e15_S_m2": {"(0001)": 0.601, "(10-10)": 0.549, "(11-20)": 0.551, "(10-11)": 0.561}}}, "at_0_K": {"Hall_coefficient_1e-10_m3_C": {"r²SCAN": {"equal_mean_free_paths": {"field along a": -2.85, "field along c": -2.76, "mean": -2.82}, "equal_relaxation_times": {"field along a": -0.845, "field along c": -2.27, "mean": -1.32}}}, "largest_change_of_a_component_with_finer_meshes_and_sheets_in_r²SCAN": {"equal_mean_free_paths": {"1e-10_m3_C": 0.008, "percent_of_the_largest_component": 0.3}, "equal_relaxation_times": {"1e-10_m3_C": 0.006, "percent_of_the_largest_component": 0.2}}}, "copper_calculated_likewise": {"Hall_coefficient_at_295_K_1e-10_m3_C": {"with_the_phonons'_scattering": {"r²SCAN": -0.399, "PBEsol": -0.389, "RPBE": -0.477}, "equal_mean_free_paths": {"r²SCAN": -0.357, "PBEsol": -0.358, "LAK": -0.35, "HSE06": -0.375}, "equal_relaxation_times": {"r²SCAN": -0.452, "PBEsol": -0.453, "LAK": -0.444, "HSE06": -0.472}}, "transverse_magnetoresistance_at_100_T_nm_percent": {"r²SCAN": 0.027, "PBEsol": 0.027, "LAK": 0.027, "HSE06": 0.028}}, "structure_in_r²SCAN": {"conventional_cell": {"lengths_A": [3.7835, 3.7835, 12.0564], "angles_deg": [90.0, 90.0, 120.0]}, "primitive_vectors_A": [[3.7835, 0.0, 0.0], [-1.8917, 3.2766, 0.0], [0.0, 0.0, 12.0564]], "fractional_sites": [["La", 0.0, 0.0, 0.0], ["La", 0.0, 0.0, 0.5], ["La", 0.3333, 0.6667, 0.25], ["La", 0.6667, 0.3333, 0.75]]}, "notes_on_the_results": {"doubts": ["In r²SCAN the search found a spin-polarised state 22 meV an atom lower, with next to no net moment on any atom. It wasn't taken, so the values are those of the state without spin. r²SCAN tends to overstate metals' magnetism, so the real crystal may have no such state.", "In HSE06 the program warned of a possible lower state, with a gap or unpaired spins, though true metals can get that warning too. None was searched for.", "Its lattice has imaginary harmonic phonons at 295 K in r²SCAN and PBEsol, of up to 4i meV. Whether the real crystal keeps this structure wasn't calculated. In r²SCAN the program warned that its phonons hadn't converged with their meshes."]}, "run_times": ["r²SCAN relaxation of the crystal, with a search for lower electronic states, in our DFT code (4 atoms): 815 s on 32 vCPUs (AMD EPYC 9755).", "r²SCAN Fermi sheets at 295 K, with their orbits in a magnetic field, in our DFT code, in which at least one calculation stopped for want of memory: 49 s on 16 vCPUs (AMD EPYC 9755).", "r²SCAN Fermi sheets at 295 K, with their orbits in a magnetic field, in our DFT code (4 atoms): 57 s on 16 vCPUs (AMD EPYC).", "r²SCAN Fermi sheets at 0 K, with their orbits in a magnetic field, in our DFT code, 2 runs (4 atoms): 26 to 108 s each on 16 vCPUs (AMD EPYC, AMD EPYC 9755).", "PBEsol Fermi sheets at 295 K, with their orbits in a magnetic field, in our DFT code, in which at least one calculation stopped for want of memory: 22 s on 16 vCPUs (AMD EPYC 9R45).", "PBEsol Fermi sheets at 295 K, with their orbits in a magnetic field, in our DFT code (4 atoms): 45 s on 16 vCPUs (AMD EPYC).", "LAK Fermi sheets at 295 K, with their orbits in a magnetic field, in our DFT code, in which at least one calculation stopped for want of memory: 28 s on 16 vCPUs (AMD EPYC 9R45).", "LAK Fermi sheets at 295 K, with their orbits in a magnetic field, in our DFT code (4 atoms): 68 s on 16 vCPUs (AMD EPYC 9755).", "HSE06 Fermi sheets at 295 K, with their orbits in a magnetic field, in our DFT code, in which at least one calculation stopped for want of memory: 33 s on 16 vCPUs (AMD EPYC 9R45).", "HSE06 Fermi sheets at 295 K, with their orbits in a magnetic field, in our DFT code (4 atoms): 28 s on 16 vCPUs (AMD EPYC 9R45).", "r²SCAN with spin–orbit coupling Fermi sheets at 295 K, with their orbits in a magnetic field, in our DFT code, in which at least one calculation stopped for want of memory: 317 s on 16 vCPUs (AMD EPYC 9755).", "r²SCAN with spin–orbit coupling Fermi sheets at 295 K, with their orbits in a magnetic field, in our DFT code (4 atoms): 98 s on 16 vCPUs (Intel Xeon).", "r²SCAN phonons and their Hall coefficient, in our DFT code (4 atoms): 1,446 s on 32 vCPUs (Intel Xeon).", "PBEsol relaxation of the crystal, with a search for lower electronic states, in our DFT code (4 atoms): 40 s on 32 vCPUs (Intel Xeon).", "PBEsol phonons and their Hall coefficient, in our DFT code (4 atoms): 1,415 s on 32 vCPUs (AMD EPYC 9755).", "RPBE relaxation of the crystal, with a search for lower electronic states, in our DFT code (4 atoms): 35 s on 32 vCPUs (AMD EPYC).", "RPBE phonons and their Hall coefficient, in our DFT code (4 atoms): 571 s on 32 vCPUs (Intel Xeon).", "r²SCAN Fermi sheets at 295 K, for the sum over their triangles, in our DFT code (4 atoms): 178 s on 16 vCPUs (AMD EPYC).", "PBEsol Fermi sheets at 295 K, for the sum over their triangles, in our DFT code, 2 runs (4 atoms): 54 to 746 s each on 16 vCPUs (Intel Xeon).", "LAK Fermi sheets at 295 K, for the sum over their triangles, in our DFT code (4 atoms): 35 s on 16 vCPUs (AMD EPYC).", "HSE06 Fermi sheets at 295 K, for the sum over their triangles, in our DFT code (4 atoms): 70 s on 16 vCPUs (AMD EPYC).", "r²SCAN with spin–orbit coupling Fermi sheets at 295 K, for the sum over their triangles, in our DFT code, in which at least one calculation stopped for want of memory, 2 runs: 47 to 56 s each on 16 vCPUs (AMD EPYC, Intel Xeon).", "r²SCAN with spin–orbit coupling Fermi sheets at 295 K, for the sum over their triangles, in our DFT code, 2 runs (4 atoms): 88 to 300 s each on 32 vCPUs (AMD EPYC, Intel Xeon)."]}